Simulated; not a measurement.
{"formula": "C32H32N6O2", "space_group": "P-1", "property": "orbital make-up of the electronic states", "method": {"name": "r²SCAN+rVV10, with Löwdin's projections of the states", "program": "our DFT code", "known_error": "In our tests on 61 crystals, our DFT code and VASP agreed within 0.05 eV on a centre and 1 point on a share nine times in ten, but another choice of orbitals often changes a share by 10 to 60% of itself, and typically moves a centre by 0.1 eV, or by 0.3 for an early metal's d and 0.7 for a metal's p."}, "notes": ["Our DFT code projects the states on free atoms' orbitals, made orthogonal by Löwdin's method, and our own script averages over energy, so counts and shares are approximate.", "A shell's centre is the mean energy of the middle 80% of its filled states, over all its element's atoms, and its marks are the means around their 10% and 90% points. Its count includes its share of the bonds, so a formally empty shell has one too.", "Energies are from the valence-band top, and states are counted down to −12 eV. A shell may have gaps between its marks, so its centre is a mean and needn't be a level. Weight in a distant band can pull a mark far out, and the centre too.", "The shares of the highest filled and the lowest empty state are means over any states that are degenerate with them. Those within 0.3 eV can differ, since a flatter band nearby can outweigh that state.", "The rest of the states lies in shells that aren't named, such as most elements' outer s, or in no orbital, as between the atoms.", "The remaining notes are on the crystal's structure and ground state.", "In a crystal of molecules, the gap in r²SCAN+rVV10 was typically 35 to 45% narrower than by G₀W₀ in our tests."], "caution": "Some of these results are doubtful; see the notes after them.", "structure": {"cell": {"a": 8.166, "b": 9.196, "c": 9.521, "alpha": 89.04, "beta": 69.04, "gamma": 80.92}, "sites": [["C", "2i", -0.0372, 0.238, 0.1754], ["C", "2i", -0.0172, 0.1499, 0.4673], ["C", "2i", -0.032, 0.306, 0.4189], ["C", "2i", 0.0895, 0.1679, 1.0271], ["C", "2i", 0.1658, 0.9194, 0.4756], ["C", "2i", 0.1516, 0.0679, 0.4424], ["C", "2i", 0.0948, 0.4485, 0.1986], ["C", "2i", 0.1781, 0.1604, 0.7701], ["C", "2i", 0.2239, 0.0513, 0.0227], ["C", "2i", 0.2567, 0.4904, 0.2182], ["C", "2i", 0.3153, 0.0447, 0.7543], ["C", "2i", 0.3142, 0.6223, 0.1626], ["C", "2i", 0.3383, 0.9886, 0.8841], ["C", "2i", 0.4452, 0.4402, 0.7482], ["C", "2i", 0.4659, 0.6565, 0.1786], ["C", "2i", 0.5125, 0.5677, 0.6952], ["H", "2i", 0.1001, 0.8476, 0.7548], ["H", "2i", -0.0187, 0.5382, 0.2484], ["H", "2i", 0.142, 0.6833, 0.8448], ["H", "2i", 0.036, 0.3711, 0.4692], ["H", "2i", 0.1728, 0.6409, 0.5428], ["H", "2i", 0.1566, 0.2066, 0.6712], ["H", "2i", 0.1176, 0.447, 0.078], ["H", "2i", 0.2969, 0.8574, 0.4575], ["H", "2i", 0.2383, 0.6946, 0.1085], ["H", "2i", 0.2363, 1.0126, 0.1274], ["H", "2i", 0.2895, 0.2273, 0.3516], ["H", "2i", 0.3267, 0.4167, 0.7327], ["H", "2i", 0.4032, 0, 0.644], ["H", "2i", 0.4489, 0.6467, 0.6367], ["H", "2i", 0.4451, 0.8984, 0.8754], ["H", "2i", 0.5147, 0.7576, 0.1358], ["O", "2i", 0.3027, 0.1272, 0.3933], ["N", "2i", 0.0669, 0.222, 0.9031], ["N", "2i", 0.0559, 0.3062, 0.2552], ["N", "2i", 0.3424, 0.3976, 0.2878]], "relaxed_in": "r²SCAN+rVV10", "starting_structure": "a measured one from the Crystallography Open Database"}, "values": {"filled_shells": {"C 2p": {"electrons_per_atom": 2.8, "centre_eV": -5.7, "lower_mark_eV": -10.0, "upper_mark_eV": -2.0}, "H 1s": {"electrons_per_atom": 0.7, "centre_eV": -6.46, "lower_mark_eV": -10.4, "upper_mark_eV": -3.3}, "O 2p": {"electrons_per_atom": 4.7, "centre_eV": -4.95, "lower_mark_eV": -9.7, "upper_mark_eV": -1.5}, "N 2p": {"electrons_per_atom": 3.5, "centre_eV": -4.5, "lower_mark_eV": -10.0, "upper_mark_eV": -1.0}}, "shares_within_0.3_eV_of_the_valence_band_top_percent": {"C 2p": 63, "O 2p": 32, "N 2p": 1, "H 1s": 1, "the rest": 2}, "shares_within_0.3_eV_of_the_conduction_band_bottom_percent": {"C 2p": 71, "N 2p": 20, "H 1s": 2, "the rest": 6}, "shares_of_the_highest_filled_state_percent": {"C 2p": 64, "O 2p": 32, "N 2p": 1, "H 1s": 1, "the rest": 2}, "shares_of_the_lowest_empty_state_percent": {"C 2p": 68, "N 2p": 25, "H 1s": 2, "the rest": 5}}, "ground_state": {"method": "r²SCAN+rVV10", "program": "our DFT code", "energy_above_hull_meV_per_atom": 197, "magnetic_order": "none"}, "notes_on_the_results": {"notes": ["What a shell has below the lowest energy that is counted, as in the 2s bands of N, O and F, is left out, so its count can be short. That limit may run through a band here, so the marks and centres of H 1s may depend on it.", "The remaining notes are on the crystal's structure and ground state.", "The crystal's relaxation moved far from the starting structure.", "Its volume ends 5% smaller than in the measured structure from which it began. The calculation leaves out thermal and zero-point expansion."]}, "run_times": {"this_property": ["Our DFT code, r²SCAN+rVV10 single point with density of states (72 atoms, 36 k-points, 336-point k-mesh for the density of states): 2.5 min on 16 vCPUs (AMD EPYC)."]}}